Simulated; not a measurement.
{"formula": "NaFe2Mo2O8(OH)·H2O", "space_group": "Cm", "property": "effective masses", "method": {"name": "r²SCAN+U without spin–orbit coupling or phonons, as the bare bands' conductivity masses, averaged over each edge's carriers at 300 K", "program": "The DFT code and BoltzTraP2 26.3.1"}, "notes": ["A carrier's mass is the harmonic mean over directions.", "The distance to the next band is the least at one k-point, among the states within 0.1 eV of the edge.", "The moments are held in their order, which a real crystal may have lost at 300 K. Another order, even of nearly the same energy, can halve or double a heavy mass.", "Values are capped at 50 mₑ. A heavier mass is only rough, and the interpolation's noise can make it far too light.", "These masses can depend strongly on the U, and with the same U two codes differed by a quarter in one of our tests. Real carriers in such a crystal may hop as small polarons, which are left out.", "Coordinates of k are in the reciprocal axes of the conventional cell.", "The remaining notes are on the crystal's structure and ground state.", "In our tests on oxides, the gap in r²SCAN with a U missed measured ones by 0.5 eV on average, and was about as often too wide as too narrow.", "r²SCAN+U can choose the wrong magnetic order, or give one to a crystal that really has none."], "caution": "Some of these results are doubtful; see the notes after them.", "values": {"electron_mass_mₑ": 5.4, "electron_masses_by_direction_mₑ": {"at 16° from a": 3.7, "at 16° from the normal to the ab plane": 6.8, "along b": 7.0}, "electron_density_of_states_mass_mₑ": 9.2, "effective_density_of_conduction_states_at_300_K_per_cm3": 7.1e+20, "conduction_bottom_at": "zone-boundary point k = (0.5, 0.5, −0.5)", "distance_to_the_next_conduction_band_of_its_spin_eV": 0.06, "hole_mass_mₑ": 19, "hole_masses_by_direction_mₑ": {"along a": 9.9, "along b": 20, "normal to the ab plane": "over 50"}, "hole_density_of_states_mass_mₑ": 20, "effective_density_of_valence_states_at_300_K_per_cm3": 2.3e+21, "valence_top_at": "zone-boundary point k = (0.5, 0.5, 0)", "distance_to_the_next_valence_band_of_its_spin_eV": 1.13}, "structure": {"cell": {"a": 9.506, "b": 6.414, "c": 7.614, "beta": 116.42}, "sites": [["Na", "2a", -0.0009, 0, -0.0017], ["Fe", "4b", 0.2458, 0.2441, 0.503], ["Mo", "2a", 0.4167, 0, 0.2091], ["Mo", "2a", 0.5819, 0, 0.7907], ["O", "2a", 0.1435, 0, 0.5773], ["O", "2a", 0.2584, 0, 0.9779], ["O", "2a", 0.3345, 0, 0.3829], ["O", "2a", 0.6707, 0, 0.6237], ["O", "2a", 0.7368, 0, 0.0256], ["O", "2a", 0.8477, 0, 0.4127], ["O", "4b", 0.0345, 0.2757, 0.2373], ["O", "4b", 0.4642, 0.2247, 0.7592], ["H", "2a", 0.1758, 0, 0.7185], ["H", "2a", 0.8112, 0, 0.2686], ["H", "2a", 0.9706, 0, 0.4795]], "relaxed_in": "r²SCAN+U (U = 2.5 eV on Fe and 2.7 eV on Mo)", "starting_structure": "a calculated one from the Materials Project"}, "ground_state": {"method": "r²SCAN+U", "program": "dft", "energy_above_hull_meV_per_atom": 14, "magnetic_order": "antiferromagnetic"}, "notes_on_the_results": {"notes": ["Holes, whose edge lies at the zone-boundary point k = (0.5, 0.5, 0): 9.91 mₑ along a, 20.0 along b and 330 normal to the ab plane, with a harmonic mean of 19.5. Their density-of-states mass, with all bands and valleys, is 20.3 mₑ. At the edge's own wavevector, the next band of its spin lies 1.45 eV lower. Among the states within 0.1 eV of the edge, that vertical distance falls to about 1.13 eV."], "on_the_method": {"known_error": "We have no test on magnets or on bands as narrow as its electrons' and holes', whose masses depend strongly on the functional and the U, and whose real carriers often hop as small polarons."}}, "run_times": {"this_property": ["r²SCAN+U single point with band energies, 5 runs (18 atoms, 196 k-points, spin-polarised): from 27 s (bands at 122 k-points) to 97 s (bands at 299 k-points) on 16 vCPUs, summing to 5.0 min.", "BoltzTraP2, band interpolation and Boltzmann transport (18 atoms, 10 bands, 504 irreducible k-points): 8 s on 4 vCPUs (AMD EPYC).", "Together these used 80 vCPU-minutes."]}}